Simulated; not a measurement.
{"formula": "Mo2N", "space_group": "R-3m", "property": "electric field gradients and quadrupole couplings", "method": {"name": "r²SCAN", "program": "dft", "known_error": "In our tests on 74 crystals, 83 quadrupole couplings of various elements lay typically 10% from the measured ones, and within 25% four times in five, though small ones can be far off."}, "notes": ["The gradients are for atoms at rest. Vzz is the tensor's principal value of largest size. A coupling is the size of eQVzz/h, for the isotope's tabulated quadrupole moment Q (Stone, IAEA, INDC(NDS)-0833, 2021)."], "caution": "Some of these results are doubtful; see the notes after them.", "structure": {"cell": {"a": 2.88, "c": 14.975}, "sites": [["Mo", "6c", 0, 0, 0.2428], ["N", "3a", 0, 0, 0]], "relaxed_in": "r²SCAN", "starting_structure": "a calculated one from the Materials Project"}, "values": {"sites": {"Mo": {"Vzz_1e21_V_per_m2": -1.87, "asymmetry": 0.0, "isotope": "95Mo", "quadrupole_coupling_size_MHz": 0.996, "highest_NQR_line_MHz": 0.299}, "N": {"Vzz_1e21_V_per_m2": -0.47, "asymmetry": 0.0, "Vzz_axis": "along c", "isotope": "14N", "quadrupole_coupling_size_MHz": 0.231, "highest_NQR_line_MHz": 0.173}}}, "ground_state": {"method": "r²SCAN", "program": "dft", "energy_above_hull_meV_per_atom": 60, "magnetic_order": "none"}, "notes_on_the_results": {"notes": ["By Löwdin's projections, N's p orbital along the axis of Vzz holds 1.39 electrons, and the two across it 1.37 each on average. These counts move charge from anions to cations, so they compare only between sites with like neighbours, and to about 0.03 electron. In our tests an imbalance of under 0.2 electron followed the gradient poorly.", "At Mo, a coarser mesh of k-points may change the gradient by up to a quarter, or by 0.04 × 10²¹ V/m² where it is small.", "The remaining notes are on the crystal's structure and ground state.", "Another structure of this formula, one built by analogy with a form of Tc₂N, in space group P6_3/mmc, lies 41 meV per atom below the crystal.", "Another structure of this formula, a measured one (COD 1541975) in space group I4_1/amd, lies 15 meV per atom below the crystal."]}, "run_times": {"this_property": ["r²SCAN single point with electric field gradients (3 atoms, 32,000 k-points): 10 s on 16 vCPUs (AMD EPYC).", "r²SCAN single point with electric field gradients (3 atoms, 10,976 k-points): 16 s on 4 vCPUs (AMD EPYC).", "r²SCAN single point (3 atoms, 6,250 k-points): 11 s on 4 vCPUs (AMD EPYC).", "Together these used 4.5 vCPU-minutes."]}}